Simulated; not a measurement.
{"formula": "Cs3PmAc2Te6", "space_group": "C2/m", "property": "band gap", "method": {"name": "HSE06, without phonons or spin–orbit coupling, but for the values that name the coupling", "program": "our DFT code", "known_error": "In our tests on six semiconductors with 4f electrons in the core, HSE06's gap was narrower than the measured one, mostly an edge of absorption, by 0.35 eV on average and by up to 0.6."}, "notes": ["HSE06's band edges were sought on its k-mesh, at points where the ground state's bands lie at or near their edges, and where its own levels pointed to a narrower gap. So a place that symmetry doesn't fix is usually taken from those bands, and is only rough.", "Real 4f levels can lie within the gap, and absorb light below it.", "Coordinates of k are in the reciprocal axes of the conventional cell.", "The remaining notes are on the crystal's structure and ground state.", "Pm is calculated as trivalent, with its 4f electrons held in the core, so their moment and levels are left out. Its PAW file is pslibrary's, regenerated with an added f projector that was set by agreement with VASP.", "The ground state's values with spin–orbit coupling are our DFT code's without it, plus the changes that VASP finds in r²SCAN, since our DFT code can't add it with our PAW files that hold 4f electrons in the core."], "caution": "The crystal's structure or ground state is in some doubt; see the notes after the results.", "values": {"band_gap_eV": 2.31, "gap_type": "indirect", "valence_top_at": "Γ", "conduction_bottom_at": "zone-boundary point k = (0, 1, 0)", "least_direct_gap_eV": 2.65, "least_direct_gap_at": "near k = (0.5, 0.34, −0.45)", "band_gap_with_spin_orbit_eV": 2.02, "least_direct_gap_with_spin_orbit_eV": 2.47}, "structure": {"cell": {"a": 8.278, "b": 14.336, "c": 9.3, "beta": 107.28}, "sites": [["Cs", "2a", 0, 0, 0], ["Cs", "4g", 0, 0.3298, 0], ["Pm", "2d", 0, 0.5, 0.5], ["Ac", "4h", 0, 0.1663, 0.5], ["Te", "4i", 0.2474, 0, 0.7028], ["Te", "8j", 0.2272, 0.3397, 0.7011]], "relaxed_in": "r²SCAN+rVV10", "starting_structure": "a calculated one from the Alexandria database"}, "ground_state": {"method": "r²SCAN+rVV10", "program": "our DFT code", "energy_above_hull_meV_per_atom": 5, "band_gap_eV": 1.93, "band_gap_with_spin_orbit_eV": 1.64, "magnetic_order_without_4f_moments": "none"}, "notes_on_the_results": {"notes": ["The gap with spin–orbit coupling is HSE06's, less the 0.29 eV that the coupling takes from the gap in VASP's r²SCAN on this structure. That is only an estimate, and may be too wide, since VASP's band edges weren't searched for. The least direct gap with it is estimated in the same way. The coupling can't be added in our DFT code, since our PAW files with 4f electrons in the core are only scalar-relativistic.", "The remaining notes are on the crystal's structure and ground state.", "The ground state's band edges weren't searched for again with spin–orbit coupling, so its gap with that may be too wide."]}, "run_times": {"this_property": ["Our DFT code, HSE06 single point with band energies (12 atoms, 18 k-points, bands at 6 k-points): 6.3 min on 32 vCPUs (Intel Xeon)."]}}